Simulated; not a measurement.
{"formula": "Ca3Mn2O7", "space_group": "I4/mmm", "property": "effective masses", "method": {"name": "r²SCAN+U without spin–orbit coupling or phonons, as the bare bands' conductivity masses, averaged over each edge's carriers at 300 K", "program": "The DFT code and BoltzTraP2 26.3.1", "known_error": "We have no test on magnets, whose masses depend strongly on the functional and the U."}, "notes": ["A carrier's mass is the harmonic mean over directions.", "The distance to the next band is the least at one k-point, among the states within 0.1 eV of the edge.", "The moments are held in their order, which a real crystal may have lost at 300 K. Another order, even of nearly the same energy, can halve or double a heavy mass.", "Values are capped at 50 mₑ. A heavier mass is only rough, and the interpolation's noise can make it far too light.", "These masses can depend strongly on the U, and with the same U two codes differed by a quarter in one of our tests. Real carriers in such a crystal may hop as small polarons, which are left out.", "The remaining notes are on the crystal's structure and ground state.", "A real form can lie above another if it is made at high pressure or temperature. DFT can also misrank two forms, as r²SCAN puts rutile above anatase, and hcp Co above bcc.", "In our tests on oxides, the gap in r²SCAN with a U missed measured ones by 0.5 eV on average, and was about as often too wide as too narrow.", "r²SCAN+U can choose the wrong magnetic order, or give one to a crystal that really has none."], "caution": "Some of these results are doubtful; see the notes after them.", "values": {"electron_mass_mₑ": 0.42, "electron_masses_by_direction_mₑ": {"in the ab plane": 0.28, "along c": "over 50"}, "electron_density_of_states_mass_mₑ": 1.6, "effective_density_of_conduction_states_at_300_K_per_cm3": 5.2e+19, "distance_to_the_next_conduction_band_of_its_spin_eV": 0.0, "hole_mass_mₑ": 1.7, "hole_masses_by_direction_mₑ": {"in the ab plane": 2.5, "along c": 1.1}, "hole_density_of_states_mass_mₑ": 2.9, "effective_density_of_valence_states_at_300_K_per_cm3": 1.3e+20, "distance_to_the_next_valence_band_of_its_spin_eV": 0.05}, "structure": {"cell": {"a": 3.713, "c": 19.227}, "sites": [["Ca", "2a", 0, 0, 0], ["Ca", "4e", 0, 0, 0.1844], ["Mn", "4e", 0, 0, 0.4007], ["O", "2b", 0, 0, 0.5], ["O", "4e", 0, 0, 0.3028], ["O", "8g", 0, 0.5, 0.098]], "relaxed_in": "r²SCAN+U (U = 1.7 eV on Mn)", "starting_structure": "a calculated one from the Materials Project"}, "ground_state": {"method": "r²SCAN+U", "program": "dft", "energy_above_hull_meV_per_atom": 24, "magnetic_order": "antiferromagnetic"}, "notes_on_the_results": {"notes": ["Electrons: 0.28 mₑ in the ab plane and 5900 along c, with a harmonic mean of 0.42. Their density-of-states mass, with all bands and valleys, is 1.62 mₑ. At the edge's own wavevector, the next band of its spin lies 0.01 eV higher. Among the states within 0.1 eV of the edge, that vertical distance falls to zero.", "The gap of these bands, 1.23 eV, is well under HSE06's, 2.37, but HSE06 can overstate the gaps of such compounds, so either may be the nearer.", "The magnetic cell is twice as large as the crystal's primitive cell. That folds the bands, so the next band can be the same one, brought from another wavevector.", "The remaining notes are on the crystal's structure and ground state.", "Another structure of this formula, a measured one (COD 2012432) in space group Cmc2_1, lies 18 meV per atom below the crystal."]}, "run_times": {"this_property": ["r²SCAN+U single point with band energies, 7 runs (24 atoms, 189 k-points, spin-polarised): from 11 s (bands at 1 k-point) to 52 s (bands at 267 k-points) on 16 vCPUs (AMD EPYC), summing to 4.5 min.", "BoltzTraP2, band interpolation and Boltzmann transport (24 atoms, 20 bands, 792 irreducible k-points): 26 s on 4 vCPUs (AMD EPYC).", "Together these used 74 vCPU-minutes."]}}